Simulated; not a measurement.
{"title": "HF breaking the last Si–Ge back bond of (*Ge)SiCl₃, on Ge(111), with one H on each top Ge atom", "sort": "cleavage of the last back bond", "process": "chemical etching, by neutral molecules or atoms in a vacuum, with no ions, light or solvent", "equation": "(*Ge)SiCl₃ + HF(g) → *GeH + SiCl₃F(g)", "notation": "A star marks an atom that is bound to the rest of the solid, a dot a dangling bond, and (g) one molecule or atom in the gas.", "surface": "Ge(111), with one H on each top Ge atom. In place of one H, a further Si atom with Cl, Cl and Cl was bound to the surface.", "molecules": ["HF, hydrogen fluoride"], "series": [{"series": "A molecule breaks one of a surface atom's bonds (the proton's relay: none; the surface: Ge(111), with one H on each top Ge atom; the site: 1; the bond: to *Ge (a back bond); the atom's end groups: Cl₃; the atom's bonds to the solid: 1; the added atom: Si)", "what_changes": "the etchant", "here": "HF"}, {"series": "A molecule breaks one of a surface atom's bonds (the etchant: HF; the surface: Ge(111), with one H on each top Ge atom; the site: 1; the bond: to *Ge (a back bond); the atom's end groups: Cl₃; the atom's bonds to the solid: 1; the added atom: Si)", "what_changes": "the proton's relay", "here": "none"}, {"series": "A molecule breaks one of a surface atom's bonds (the etchant: HF; the proton's relay: none; the surface: Ge(111), with one H on each top Ge atom; the site: 1; the bond: to *Ge (a back bond); the atom's bonds to the solid: 1; the added atom: Si)", "what_changes": "the atom's end groups", "here": "Cl₃"}], "method": {"slab": "The slab was cut from the bulk crystal, with 3 bilayers and an H-capped back. The lowest bilayer and its H are held. For this record DFT relaxed all but the 27 held atoms of the slab's 75 (Ge₅₄SiH₁₇Cl₃), in a periodic cell of 12.00 by 12.00 Å at 120° (1.25 nm²) that is 27.5 Å high. The cell's sides and the held atoms' places were set beforehand, with our DFT code, another plane-wave PAW code.", "dft": "Plane-wave PAW DFT in VASP 6.6.1, with a cutoff of 500 eV, a 2×2 mesh of k-points shifted from Γ by 0.5 and 0.5 of a step, Gaussian smearing of 0.01 eV and a dipole correction. Each gas is one molecule in a box, at the same cutoff. The PAW datasets are VASP's Cl_h, F_GW_new, Ge_GW, Ge_d, H_GW and Si, whose projectors are applied in real space on slabs. Of an element's two, the one with the d shell as valence is for its atoms in the bonds that the search named, those that leave, those bound to N, O or F before the step, and a gas's. Structures were converged on r²SCAN+rVV10's own forces, to 0.045 eV/Å unless a doubt says otherwise, by our optimiser, in which a learned potential only chooses the next point. Each energy is then a single point from a fresh start, with its total moment held at a whole number. Where a closed shell on a slab had orbitals that polarise easily, or a narrow gap, a start with opposed moments was tried too, and a triplet if that won, if the gap was narrow or, in r²SCAN+rVV10, if one atom had filled and empty levels close together. A molecule with a small gap was tried at other total moments. Other methods began from r²SCAN+rVV10's moments, and on a slab kept an open shell's total. The lowest state is given, and that search can miss a lower one. The values in HSE06-D3(BJ), rev-vdW-DF2 and RPBE are such single points on r²SCAN+rVV10's structures, and not those methods' own minima or saddles. RPBE has no dispersion term, so can put a state that dispersion binds, as it does a large adsorbed molecule, far too high. Short launches in RPBE start each run, seed its spins, and print the charges of r²SCAN+rVV10's orbitals, which they then hold still. Their energies and forces, of which VASP can warn, aren't used. HSE06's exact exchange is on VASP's coarser grid (PRECFOCK = Fast), which by an estimate puts about 1% of such cases off by 0.02 to 0.05 eV, or over 10% of a small value.", "search": "Paths were searched with the potential PET-MAD (PET-MAD-S 1.6, learned from r²SCAN without spin), with D3(BJ) added. From 1 choice of reacting atoms it relaxed 111 poses with the bonds half made, tried to climb from 16 of them to saddles, and drove the bonds from 10 other starts, and found 4 paths, repeats included. 2 of the lowest paths were then tried in DFT. The record gives one that runs downhill from the gas if there is one, and otherwise the lowest, preferring those without side reactions. Each saddle has a negative curvature in DFT, and was followed down on both sides. A lower path, or another reaction altogether, may exist. Any barrier between the gas and the path's start wasn't searched for in DFT. Beside those counts, a second search from 34 new starts, with another learned potential, offered DFT one further path. The path that is given came from it. The lowest product was also sought by a second search, from new starts.", "clusters": "A value “on a cluster” is the slab's in HSE06-D3(BJ), plus the named method's less HSE06-D3(BJ)'s on H10Cl3FGe4Si, which is cut from each structure around the reacting atoms, with H on its 9 cut bonds. A gas is its own cluster. Those runs are PySCF's, all-electron and scalar-relativistic (X2C), with density fitting and no counterpoise correction. The functionals are in x2c-TZVPPall with added diffuse functions, and the VV10 and rVV10 terms are evaluated on densities that were converged without them. Whatever the cluster leaves out, such as most of a molecule's binding by dispersion, stays the hybrid's. As a test of the cut, the change from r²SCAN+rVV10 to HSE06-D3(BJ) in the barrier differs by 0.01 eV between cluster and slab, or 0% of that value. In six steps of deposition, ωB97M-V's values on a cluster lay a mean 0.07 eV (6%) from its values on the whole slab in our DFT code, mostly binding more, and 0.19 eV (25%) for one adsorption.", "zero_point_terms": "They are harmonic, from the vibrations of 10 atoms at and around the reacting bonds, with all the others held. DFT's are from central differences of 0.03 Å, which soften the turning of an X–H, so that a free H₂'s or HF's reads up to about 200i cm⁻¹. "}, "known_errors": ["Where 17 saddles from the same search were set against experiments, mostly for small molecules on silicon and metals, r²SCAN+rVV10's energy from the gas was off by 0.38 eV on average (70% of their mean size), and too low in 16. Against seven measured activation energies of eliminations from silanes, halodisilanes and germanes in the gas, r²SCAN+rVV10 with zero-point terms was off by 0.18 eV on average (8%), and missed our mark on the changes between like reactions (0.28 eV off, or about 100% of their mean size). On those molecules ωB97M-V (7%) and CCSD(T) (5%) met our marks. The highest step of one atom's removal didn't predict the measured activation energies of eight whole etches of Si and SiO₂, and missed our mark. Three of those, all by halogens or their atoms, had a stage for which no path to a stable product was found, and the other five were off by 0.8 eV on average (about 80%). These checks, and any counts of repeated searches, are from calculations in our DFT code, another code. The quickest 26 of 28 steps that were searched afresh in both codes had the same sort of outcome, though in one a search found only a part of the path. Their r²SCAN+rVV10 barriers and other energies differed by a mean 0.018 eV (under 2%), and by at most 0.05 eV but for two reaction energies (0.13 and 0.28 eV), whose searches probably found different products. The other 2 weren't compared.", "In a random 44 steps with a whole barrier, a harder search from another seed moved that by a mean 0.04 eV (3%), and lowered no highest saddle by over 0.05 eV, but in two it found only a barrier 0.3 or 0.5 eV (5 or 48%) higher. Of eight with a partial or stray path, it lowered one by 1.05 eV (75% of those barriers' mean). Of 11 with no barrier, it gave a saddle in one. ", "Energies are electronic ones, extrapolated to no smearing, with no zero-point, thermal or entropy terms and no spin–orbit coupling. They hold for this slab and coverage, and the slab's size wasn't varied for this case."], "reacting_bonds": {"mechanism_searched": "The reacting Si atom gains F, and the Ge atom from which it parts gains H.", "site_and_mechanism": "directly", "bonds_to_form": ["Si72–F76", "Ge46–H77"], "bonds_to_break": ["F76–H77", "Si72–Ge46"]}, "outcome": "One saddle was found on the path.", "values": [{"quantity": "barrier", "definition": "The energy of the saddle less that of the path's start.", "eV": {"r²SCAN+rVV10": 1.76, "HSE06-D3(BJ)": 1.98, "rev-vdW-DF2": 1.7, "RPBE": 1.82, "ωB97M-V on a cluster": 2.02}, "agreement": "The slab's 3 methods with dispersion span 0.28 eV, or 16% of r²SCAN+rVV10's value.", "zero_point_term_to_add_eV": {"r²SCAN+rVV10": -0.12}}, {"quantity": "saddle's energy from the gas", "definition": "The energy of the saddle less that of the reactants apart. It's negative where the saddle lies below the gas's level.", "eV": {"r²SCAN+rVV10": 1.53, "HSE06-D3(BJ)": 1.79, "rev-vdW-DF2": 1.5, "RPBE": 1.82, "ωB97M-V on a cluster": 1.84}, "agreement": "The slab's 3 methods with dispersion agree on the sign, and span 0.29 eV, or 19% of r²SCAN+rVV10's value. RPBE, without dispersion, has the same sign as r²SCAN+rVV10.", "zero_point_term_to_add_eV": {"r²SCAN+rVV10": -0.08}}, {"quantity": "reverse barrier", "definition": "The energy of the saddle less that of the path's end.", "eV": {"r²SCAN+rVV10": 2.64, "HSE06-D3(BJ)": 2.59, "rev-vdW-DF2": 2.39, "RPBE": 2.93, "ωB97M-V on a cluster": 2.86}, "agreement": "The slab's 3 methods with dispersion span 0.25 eV, or 9% of r²SCAN+rVV10's value.", "zero_point_term_to_add_eV": {"r²SCAN+rVV10": -0.1}}, {"quantity": "adsorption energy", "definition": "The energy of the path's start less that of the reactants apart. It's negative where the gas binds, before it reacts. Only places near the reacting sites were searched.", "eV": {"r²SCAN+rVV10": -0.22, "HSE06-D3(BJ)": -0.19, "rev-vdW-DF2": -0.19, "RPBE": 0.0, "ωB97M-V on a cluster": -0.18}, "agreement": "The slab's 3 methods with dispersion agree on the sign, and span 0.03 eV, or 14% of r²SCAN+rVV10's value.", "zero_point_term_to_add_eV": {"r²SCAN+rVV10": 0.04}}, {"quantity": "reaction energy", "definition": "The energy of the products apart less that of the reactants apart. It's negative where the step releases energy. The surface after was relaxed from this path's end, and may not be in its lowest form.", "eV": {"r²SCAN+rVV10": -0.86, "HSE06-D3(BJ)": -0.46, "rev-vdW-DF2": -0.65, "RPBE": -1.25, "ωB97M-V on a cluster": -0.72}, "agreement": "The slab's 3 methods with dispersion agree on the sign, and span 0.40 eV, or 47% of r²SCAN+rVV10's value. RPBE, without dispersion, has the same sign as r²SCAN+rVV10.", "zero_point_term_to_add_eV": {"r²SCAN+rVV10": 0.01}}, {"quantity": "reaction energy before anything leaves", "definition": "The energy of the path's end less that of the reactants apart.", "eV": {"r²SCAN+rVV10": -1.1, "HSE06-D3(BJ)": -0.8, "rev-vdW-DF2": -0.89, "RPBE": -1.11, "ωB97M-V on a cluster": -1.02}, "agreement": "The slab's 3 methods with dispersion agree on the sign, and span 0.30 eV, or 27% of r²SCAN+rVV10's value. RPBE, without dispersion, has the same sign as r²SCAN+rVV10.", "zero_point_term_to_add_eV": {"r²SCAN+rVV10": 0.02}}, {"quantity": "desorption energy of what leaves", "definition": "The energy of the products apart less that of the path's end. It includes the surface's relaxation afterwards, and no barrier to it was searched for.", "eV": {"r²SCAN+rVV10": 0.24, "HSE06-D3(BJ)": 0.34, "rev-vdW-DF2": 0.24, "RPBE": -0.14, "ωB97M-V on a cluster": 0.31}, "agreement": "The slab's 3 methods with dispersion agree on the sign, and span 0.10 eV, or 42% of r²SCAN+rVV10's value. RPBE, without dispersion, has the opposite sign to r²SCAN+rVV10.", "zero_point_term_to_add_eV": {"r²SCAN+rVV10": -0.01}}], "rate_constants": {"about": "log₁₀ of rates in s⁻¹ over one saddle at one site, by harmonic transition-state theory. Each takes its method's energies, and r²SCAN+rVV10's quantum vibrations of the atoms that the zero-point terms cover, with those under 50 cm⁻¹ raised to that. The spread is that of the methods with dispersion. It isn't the whole error, since tunnelling, other paths, anharmonic motion and the other atoms' entropy are left out. None is given where a barrier is too low for the theory, or from a molecule that the method binds by under 3kT. They haven't been checked against measurements, and aren't rates of growth or etching.", "tables": [{"of": "From the gas over the saddle. It's for a free site and an ideal gas at 1 Torr, and holds while adsorbed molecules mostly desorb again. None is given where they would mostly fill the site.", "rates": [{"celsius": 25, "log10_per_second": {"r²SCAN+rVV10": -21.7, "HSE06-D3(BJ)": -26.0, "rev-vdW-DF2": -21.1, "RPBE": -26.4, "ωB97M-V on a cluster": -26.9}, "spread_in_decades": 5.8}, {"celsius": 250, "log10_per_second": {"r²SCAN+rVV10": -11.2, "HSE06-D3(BJ)": -13.7, "rev-vdW-DF2": -10.9, "RPBE": -13.9, "ωB97M-V on a cluster": -14.1}, "spread_in_decades": 3.2}, {"celsius": 600, "log10_per_second": {"r²SCAN+rVV10": -5.5, "HSE06-D3(BJ)": -7.0, "rev-vdW-DF2": -5.3, "RPBE": -7.1, "ωB97M-V on a cluster": -7.3}, "spread_in_decades": 2.0}]}, {"of": "From the path's start over the saddle. The molecule can desorb instead, so this doesn't rank gases by how readily they react.", "rates": [{"celsius": 25, "log10_per_second": {"r²SCAN+rVV10": -16.1, "HSE06-D3(BJ)": -19.8, "rev-vdW-DF2": -15.1, "RPBE": null, "ωB97M-V on a cluster": -20.5}, "spread_in_decades": 5.4}, {"celsius": 250, "log10_per_second": {"r²SCAN+rVV10": -4.3, "HSE06-D3(BJ)": -6.4, "rev-vdW-DF2": -3.7, "RPBE": null, "ωB97M-V on a cluster": null}}]}, {"of": "Backwards from the path's end over the saddle. The molecule can desorb instead, so this doesn't rank gases by how readily they react.", "rates": [{"celsius": 25, "log10_per_second": {"r²SCAN+rVV10": -30.5, "HSE06-D3(BJ)": -29.7, "rev-vdW-DF2": -26.4, "RPBE": null, "ωB97M-V on a cluster": -34.4}, "spread_in_decades": 8.0}, {"celsius": 250, "log10_per_second": {"r²SCAN+rVV10": -12.0, "HSE06-D3(BJ)": -11.5, "rev-vdW-DF2": -9.6, "RPBE": null, "ωB97M-V on a cluster": -14.2}, "spread_in_decades": 4.6}, {"celsius": 600, "log10_per_second": {"r²SCAN+rVV10": -2.0, "HSE06-D3(BJ)": -1.7, "rev-vdW-DF2": -0.6, "RPBE": null, "ωB97M-V on a cluster": -3.3}, "spread_in_decades": 2.7}]}]}, "notes": ["A separate search over sites and conformers found no product of this equation alone that lies more than 0.05 eV below this path's."], "states": {"about": "All of these are r²SCAN+rVV10's, unless a key names another method. An atom's number is its place in the cell, and a bonded neighbour is any atom within about 1.3 times the sum of the covalent radii, which at a saddle can be a mere contact. Energies count from the surface before the step, with any arriving gas far away. An imaginary wavenumber is from DFT's curvature along a direction that the optimiser's model gave, so its size is roughly a lower limit. Stiff vibrations are the harmonic ones above 1300 cm⁻¹, of the atoms around the reacting bonds alone. A slab's gap and edges are those of the whole thin slab at its k-points, surface states and underside included, so they aren't the material's own. Those points omit Γ, so they can overstate even the slab's gap, and serve only to compare states. Where a molecule has no bound empty level, its LUMO is a state of its box. The dipole is the whole cell's, and is positive where its positive end is on top. Bader's charges are left out where their basins were doubtful, and on a slab with covalent bonds between like atoms, where their signs can mislead. Hirshfeld's are on another scale, and are usually several times smaller. ", "in_order": [{"state": "the surface before the step", "is": "a minimum", "lengths_Å": {"Si72–Ge46": 2.37}, "bonded_neighbours_Å": {"Ge46": "Si72 2.37, Ge39 2.44, Ge40 2.45, Ge37 2.45", "Si72": "Cl75 2.05, Cl73 2.05, Cl74 2.05, Ge46 2.37"}, "hirshfeld_charges_e": {"Ge46": -0.02, "Si72": 0.26}, "gap_eV": {"r²SCAN+rVV10": 1.49, "HSE06-D3(BJ)": 1.82}, "band_edges_from_the_vacuum_eV": {"r²SCAN+rVV10": {"highest_filled": -4.97, "lowest_empty": -3.48}, "HSE06-D3(BJ)": {"highest_filled": -5.17, "lowest_empty": -3.34}}, "dipole_e_Å": -0.19}, {"state": "the arriving gas", "is": "a molecule of HF", "lengths_Å": {"F76–H77": 0.92}, "stiff_vibrations_per_cm": [4055], "bonded_neighbours_Å": {"F76": "H77 0.92", "H77": "F76 0.92"}, "hirshfeld_charges_e": {"F76": -0.22, "H77": 0.22}, "homo_lumo_gap_eV": {"r²SCAN+rVV10": 9.72, "HSE06-D3(BJ)": 10.73}}, {"state": "the path's start", "is": "a minimum", "energy_eV": -0.22, "lengths_Å": {"Si72–F76": 4.01, "Ge46–H77": 4.51, "F76–H77": 0.93, "Si72–Ge46": 2.37}, "stiff_vibrations_per_cm": [3842], "bonded_neighbours_Å": {"Ge46": "Si72 2.37, Ge39 2.45, Ge40 2.45, Ge37 2.45", "Si72": "Cl73 2.04, Cl75 2.05, Cl74 2.08, Ge46 2.37", "F76": "H77 0.93", "H77": "F76 0.93"}, "hirshfeld_charges_e": {"Ge46": -0.02, "Si72": 0.27, "F76": -0.2, "H77": 0.14}, "gap_eV": {"r²SCAN+rVV10": 1.49, "HSE06-D3(BJ)": 1.82}, "dipole_e_Å": -0.22}, {"state": "the saddle", "is": "a saddle", "energy_eV": 1.53, "lengths_Å": {"Si72–F76": 1.88, "Ge46–H77": 1.81, "F76–H77": 1.22, "Si72–Ge46": 2.74}, "angles_deg": {"H77–F76–Si72": 68, "Ge46–Si72–F76": 79, "F76–H77–Ge46": 172, "Si72–Ge46–H77": 41}, "imaginary_wavenumber_per_cm": 958, "bonded_neighbours_Å": {"Ge46": "H77 1.81, Ge39 2.45, Ge37 2.45, Ge40 2.49, Si72 2.74", "Si72": "H77 1.81, F76 1.88, Cl74 2.04, Cl75 2.04, Cl73 2.11, Ge46 2.74", "F76": "H77 1.22, Si72 1.88", "H77": "F76 1.22, Ge46 1.81, Si72 1.81"}, "hirshfeld_charges_e": {"Ge46": 0.01, "Si72": 0.32, "F76": -0.14, "H77": 0.03}, "gap_eV": {"r²SCAN+rVV10": 1.5, "HSE06-D3(BJ)": 1.83}, "dipole_e_Å": -0.37}, {"state": "the path's end", "is": "a minimum", "energy_eV": -1.1, "lengths_Å": {"Si72–F76": 1.58, "Ge46–H77": 1.54, "F76–H77": 2.9, "Si72–Ge46": 4.54}, "stiff_vibrations_per_cm": [2061], "bonded_neighbours_Å": {"Ge46": "H77 1.54, Ge40 2.44, Ge39 2.44, Ge37 2.44", "Si72": "F76 1.58, Cl74 2.01, Cl75 2.01, Cl73 2.01", "F76": "Si72 1.58", "H77": "Ge46 1.54"}, "hirshfeld_charges_e": {"Ge46": 0.05, "Si72": 0.42, "F76": -0.16, "H77": -0.08}, "gap_eV": {"r²SCAN+rVV10": 1.48, "HSE06-D3(BJ)": 1.82}, "dipole_e_Å": 0.09}, {"state": "the surface after the step", "is": "a minimum", "lengths_Å": {"Ge46–H77": 1.54}, "stiff_vibrations_per_cm": [2038], "bonded_neighbours_Å": {"Ge46": "H77 1.54, Ge39 2.44, Ge40 2.44, Ge37 2.44", "H77": "Ge46 1.54"}, "hirshfeld_charges_e": {"Ge46": 0.05, "H77": -0.06}, "gap_eV": {"r²SCAN+rVV10": 1.49, "HSE06-D3(BJ)": 1.82}, "band_edges_from_the_vacuum_eV": {"r²SCAN+rVV10": {"highest_filled": -4.69, "lowest_empty": -3.2}, "HSE06-D3(BJ)": {"highest_filled": -4.87, "lowest_empty": -3.05}}, "dipole_e_Å": 0.0}, {"state": "the leaving gas", "is": "a molecule of SiCl₃F", "lengths_Å": {"Si72–F76": 1.57}, "bonded_neighbours_Å": {"Si72": "F76 1.57, Cl74 2.01, Cl75 2.01, Cl73 2.01", "F76": "Si72 1.57"}, "hirshfeld_charges_e": {"Si72": 0.42, "F76": -0.18}, "homo_lumo_gap_eV": {"r²SCAN+rVV10": 7.5, "HSE06-D3(BJ)": 8.21}}]}, "structures": {"about": "Positions in Å of the reacting groups and the atoms that hold them, with the vacuum along +z. The minima and saddles are r²SCAN+rVV10's. The slab is periodic in its plane, so two bonded atoms may be printed a cell apart.", "the path's start": "Ge37 1.99 8.10 14.08; Ge39 4.00 4.60 14.08; Ge40 6.03 8.10 14.09; Ge46 4.01 6.93 14.83; Si72 3.99 6.95 17.20; Cl73 2.42 5.90 17.98; Cl74 5.71 6.11 17.98; Cl75 3.91 8.85 17.96; F76 7.43 8.86 17.98; H77 6.93 8.07 18.06", "the saddle": "Ge37 1.98 8.10 14.13; Ge39 4.01 4.58 14.13; Ge40 6.02 8.09 14.01; Ge46 4.00 6.92 14.88; Si72 3.98 6.90 17.61; Cl73 2.17 5.85 17.43; Cl74 5.05 5.50 18.64; Cl75 3.28 8.52 18.65; F76 5.58 7.84 17.29; H77 5.01 7.51 16.25", "the path's end": "Ge37 2.01 8.08 14.05; Ge39 4.00 4.61 14.08; Ge40 6.01 8.08 14.06; Ge46 4.01 6.93 14.84; Si72 5.22 5.83 19.06; Cl73 3.58 4.74 18.65; Cl74 6.19 5.07 20.66; Cl75 4.75 7.76 19.37; F76 6.19 5.75 17.82; H77 3.99 6.97 16.38"}, "run_times": ["relaxations with the learned potential PET-MAD and D3(BJ) (75 atoms): 58 s on 8 vCPUs (AMD EPYC).", "search for the step's paths with the learned potential PET-MAD and D3(BJ) (77 atoms): 3,092 s on 16 vCPUs (AMD EPYC).", "starts for a second search with the learned potential PET-MAD and D3(BJ) (77 atoms): 221 s on 8 vCPUs (AMD EPYC).", "searches for saddles and their ends with a learned potential, and not DFT (77 atoms): 32 s on one shared H100.", "single points on a second search's paths with the learned potential PET-MAD and D3(BJ) (77 atoms): 44 s on 4 vCPUs (AMD EPYC).", "search for the lowest product with the learned potential PET-MAD and D3(BJ) (77 atoms): 90 s on 16 vCPUs (AMD EPYC).", "first guesses at the step's saddles with the learned potential PET-MAD and D3(BJ) (77 atoms): 225 s on 16 vCPUs (AMD EPYC).", "relaxations with a learned potential, and not DFT (72 atoms): 10 s on one shared H100.", "checks of the proposed structures with the learned potential PET-MAD and D3(BJ) (77 atoms): 17 s on 8 vCPUs (Intel Xeon).", "single points of a molecule or a capped cluster in HSE06-D3(BJ), ωB97M-V, r²SCAN+rVV10, in a triple-zeta basis, in PySCF, 4 runs (17 to 19 atoms): 149 to 202 s each on 16 vCPUs (AMD EPYC, Intel Xeon).", "single points of a molecule or a capped cluster in HSE06-D3(BJ), ωB97M-V, r²SCAN+rVV10, in a triple-zeta basis, in PySCF, 3 runs (2 to 14 atoms): 10 to 79 s each on 8 vCPUs (AMD EPYC)."]}